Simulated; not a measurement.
{"formula": "Ga2Al2As2O9", "space_group": "Pbam", "property": "relaxed structure and formation energy", "method": {"name": "r²SCAN", "program": "dft", "known_error": "On oxides and halides in our tests, it missed measured formation enthalpies by 0.07 eV per atom and volumes by 1% on average. Its competing phases and elements may have used any of our builds. Put on one zero, their energies agreed within 0.13 meV per atom in nine of ten, but about one magnetic run in fifty ended in another state."}, "notes": ["A learned potential took the relaxation's first steps, and DFT finished it. No distortion of lower symmetry was looked for, except any that an order of spins or orbitals brings, so the crystal may be unstable against one.", "The hull is built from a list of measured and predicted phases of these elements, in the same method. Most of those were relaxed by a learned potential and then loosely by DFT, which in a few left the potential's cell as it was.", "A label such as O1 counts that element's sites, in the structure's order.", "Our list of phases has no other structure of this formula, so none was compared.", "The gap in r²SCAN is typically 20 to 30% too narrow, by our tests."], "values": {"formation_energy_eV_per_atom": -2.23, "energy_above_hull_meV_per_atom": 0, "cohesive_energy_eV_per_atom": 5.17, "band_gap_eV": 4.09, "gap_is_direct": false, "least_direct_gap_eV": 4.19, "density_g_per_cm3": 4.64, "volume_Å3_per_atom": 11.63, "magnetic_order": "none", "dimensions_of_bonding": 3, "is_polar": false, "nearest_neighbours_Å": {"Ga–O": 1.77, "As–O": 1.82, "Al–O": 1.84}, "neighbours": {"Ga": "4 O (1 at 1.77, 1 at 1.83 and 2 at 1.89 Å) [GaO₄ tetrahedron, angles 101 to 118°]", "Al": "6 O (2 at 1.84, 2 at 1.93 and 2 at 1.94 Å) [AlO₆ octahedron, angles 83 to 97°]", "As": "3 O at 1.82 Å [AsO₃ trigonal pyramid]", "O1": "2 Ga at 1.77 Å (180° apart)", "O2": "1 Ga at 1.83 Å and 2 Al at 1.84 Å", "O3": "1 As at 1.82 Å and 2 Al at 1.93 Å", "O4": "1 As at 1.82 Å, 1 Ga at 1.89 Å and 1 Al at 1.94 Å"}, "shortest_distances_of_other_pairs_Å": {"Al–Al": 2.77, "Ga–Al": 3.25, "Ga–Ga": 3.54}, "lowest_mixture_of_other_formulas": [{"formula": "AlAsO3", "space_group": "R-3", "share_of_atoms": 0.667, "formation_energy_eV_per_atom": -2.295, "structure_is_from": "Alexandria"}, {"formula": "Ga2O3", "space_group": "C2/m", "share_of_atoms": 0.333, "formation_energy_eV_per_atom": -2.087, "structure_is_from": "the Materials Project"}], "energy_above_that_mixture_meV_per_atom": -4}, "structure": {"cell": {"a": 7.787, "b": 7.935, "c": 5.645}, "sites": [["Ga", "4g", 0.1559, 0.3376, 0], ["Al", "4e", 0, 0, 0.245], ["As", "4h", 0.1892, 0.6851, 0.5], ["O", "2c", 0, 0.5, 0], ["O", "4g", 0.1177, 0.8988, 0], ["O", "4h", 0.1354, 0.9082, 0.5], ["O", "8i", 0.1501, 0.1942, 0.2664]], "relaxed_in": "r²SCAN", "before_relaxation": {"source": "a guess, made by putting other elements into another crystal's structure, and relaxing or resizing it with learned potentials", "space_group": "Pbam", "cell": {"a": 7.777, "b": 7.976, "c": 5.645}, "sites": [["Ga", "4g", 0.1556, 0.3383, 0], ["Al", "4e", 0, 0, 0.245], ["As", "4h", 0.1898, 0.687, 0.5], ["O", "2c", 0, 0.5, 0], ["O", "4g", 0.1185, 0.9006, 0], ["O", "4h", 0.1353, 0.9088, 0.5], ["O", "8i", 0.1493, 0.1952, 0.2662]]}}, "notes_on_the_results": {"notes": ["Through its 4 O, Ga shares corners with 1 Ga (Ga–O–Ga 180°), 4 Al and 2 As. Through its 6 O, Al shares edges with 2 Al, and corners with 4 Ga and 4 As. Through its 3 O, As shares corners with 2 Ga and 4 Al.", "The formation energy is relative to α-Ga, fcc Al, black As (not its usual form) and O₂ molecules.", "The relaxed crystal is itself among the listed phases, one built by analogy with a form of Bi₂Ga₂Al₂O₉.", "No moments survive from a start with parallel spins.", "The band gap is indirect, from a point near k = (0, 0.09, 0) to the zone-boundary point k = (0, 0, 0.5). The least direct gap lies at a point near k = (0, 0.09, 0.5). Here k is in the reciprocal axes of the conventional cell."]}, "run_times": {"relaxation_and_ground_state": ["The learned potential PET-MAD, first guess at the structure, which DFT may not use (30 atoms): 16 s on 4 vCPUs (AMD EPYC).", "r²SCAN single point (30 atoms, 24 k-points, spin-polarised): 25 s on 4 vCPUs (AMD EPYC).", "r²SCAN single point (30 atoms, 120 k-points): 11 s on 16 vCPUs (AMD EPYC).", "r²SCAN relaxation (30 atoms, 24 k-points, 5 steps): 10 s on 16 vCPUs (AMD EPYC).", "r²SCAN single point with band energies, 3 runs (30 atoms, 24 k-points): from 9 s (bands at 31 k-points) to 13 s (bands at 55 k-points) on 16 vCPUs (AMD EPYC), summing to 33 s.", "Together these used 17 vCPU-minutes."]}}